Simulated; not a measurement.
{"formula": "BiSbTe3", "space_group": "R3m", "property": "point defect", "of": {"defect": "interstitial H"}, "method": {"name": "DD-RSH-CAM supercell at one k-point, with the atoms held where r²SCAN+rVV10 left them after a search in PBEsol, and corrected for its size", "program": "VASP 6.6.1, with our DFT code for the band gap and the permittivities, and pydefect 0.10.1 for the correction", "known_error": "Hydrogen's levels were 0.13 eV from measured ones on average in eight semiconductors."}, "notes": ["Those differ slightly, which adds to the error of any difference between the runs, and can by itself fail a check.", "Charges from +1 to −1 were calculated, in a supercell of 50 atoms whose images lie 11.5 Å apart. There, at one mean-value k-point, away from Γ, VASP relaxed eleven defect structures with PBEsol, and then, with r²SCAN+rVV10, the best at each charge that the defect held. A relaxation stops, often at its first step in the second functional, once it is predicted to gain under 4 meV more in the first or 8 meV in the second, and that gain is counted. One that runs out of steps may have up to 50 meV left. The size correction (after Kumagai and Oba) uses a static permittivity of 23 to 150 by axis, from our DFT code's perturbation theory with r²SCAN. That functional gives this crystal a direct gap of only 0.51 eV, so the permittivity is a rough one, from a coarse k-mesh that avoids the points of high symmetry.", "VASP then ran DD-RSH-CAM on two of the defect's structures and on the perfect cell, with the atoms held. Those are the states that were stable in r²SCAN or might become so, and the hybrid hasn't tested any other charge. The valence-band top is the perfect cell's highest level, moved by r²SCAN's step from its k-point to the true top, and the gap of 0.5 eV is DD-RSH-CAM's by our DFT code. Spin–orbit coupling is left out, and may narrow that gap by up to about 1 eV. DD-RSH-CAM's share of exact exchange falls from 100% at short range to 3% at long range, which is the inverse of the crystal's electronic permittivity, and is half way between at 0.4 Å.", "Only its likeliest places were calculated, so a lower one may have been missed. Only the nearest neighbours are listed, so longer bonds may be left out.", "A shallow level's depth isn't the hybrid's own, since the model takes its mass and permittivity from the study in r²SCAN.", "The remaining notes are on the crystal's structure and ground state.", "Without spin–orbit coupling, the gap in r²SCAN+rVV10 of a compound of Pb, Bi or Po can be far wider than the real one, as it is in PbTe and Bi₂Te₃.", "With spin–orbit coupling a gap in r²SCAN+rVV10 is usually too narrow, so it needn't be nearer the real one than the gap without."], "values": {"host_band_gap_eV": 0.5, "stable_charges": [1, 0], "transition_levels": [{"charges": "+1/0", "above_valence_band_eV": 0.5, "below_conduction_band_eV": 0.0, "kind": "shallow donor"}]}, "structure": {"cell": {"a": 4.338, "c": 31.251}, "sites": [["Bi", "3a", 0, 0, 0], ["Sb", "3a", 0, 0, 0.2046], ["Te", "3a", 0, 0, 0.3893], ["Te", "3a", 0, 0, 0.6006], ["Te", "3a", 0, 0, 0.8181]], "relaxed_in": "r²SCAN+rVV10", "starting_structure": "a calculated one from the Materials Project"}, "ground_state": {"method": "r²SCAN+rVV10", "program": "our DFT code", "energy_above_hull_meV_per_atom": 2, "magnetic_order": "none"}, "notes_on_the_results": {"notes": ["As the Fermi level rises through the gap, the defect's charge goes from +1 to 0. (+1/0) is shallow: no deeper state of its electron was found, and a hydrogen-like model with a calculated band mass of 0.19 free-electron masses binds it by under 0.01 eV. No negative state was found to be stable in the gap (though the crossing (+1/−1) lies only 0.08 eV inside the conduction band).", "Counting from the valence-band top, the study from r²SCAN+rVV10's energies, in HSE06's gap of 0.6 eV, has (+1/−1) at 0.61 eV. That puts (+1/−1) 0.03 eV below HSE06's conduction-band bottom.", "At a charge of +1, it has 2 Te at 1.83 to 2.12 Å."]}, "run_times": {"this_property": ["Our DFT code, r²SCAN DFPT permittivity and Born charges with their ground state (5 atoms, 338 k-points, further k-points of its own for the field's response): 64 s on 16 vCPUs (AMD EPYC).", "Our DFT code, RPA@r²SCAN dielectric matrix at one q-point with its ground state (5 atoms, 4 k-points, 708 empty bands, 150 eV screening cutoff): 9 s on 16 vCPUs (AMD EPYC).", "Our DFT code, DD-RSH-CAM single point (5 atoms, 100 k-points): 39 s on 16 vCPUs (AMD EPYC).", "Our DFT code, DD-RSH-CAM's screened stand-in single point with band energies (5 atoms, 100 k-points, bands at 9 k-points): 2.2 min on 16 vCPUs (AMD EPYC).", "Our DFT code, r²SCAN single point, 2 runs (5 atoms): 9 s (64 k-points) and 10 s (338 k-points) on 4 vCPUs.", "Our DFT code, r²SCAN single point with band energies, 4 runs (5 atoms): from 8 s (144 k-points, bands at 14 k-points) to 15 s (144 k-points, bands at 88 k-points) on 4 vCPUs, summing to 39 s.", "Our DFT code, HSE06 single point with band energies (5 atoms, 100 k-points, bands at 9 k-points): 97 s on 16 vCPUs (AMD EPYC).", "Our DFT code, r²SCAN DFPT permittivity and Born charges with their ground state (5 atoms, 50 k-points): 2.5 min on 4 vCPUs (AMD EPYC).", "Our DFT code, r²SCAN DFPT Γ-point phonons with their ground state (5 atoms, 50 k-points): 6.8 min on 4 vCPUs (Intel Xeon 6975P-C).", "pydefect, finite-size charge corrections, 13 runs: 2 to 3 s each on 4 vCPUs, summing to 33 s.", "Its runs, timed or not, include those on the perfect crystal, and the semilocal search for the defect's structures."]}}